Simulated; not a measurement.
{"series": "water at one passivated site (at H124, a dangling bond on Si, backed by three Si) in a stack of HfO₂ on Si(001), by the passivant", "what_changes": "the passivant", "about": "These values are gathered from the members' own records, and the series may have further members that aren't given here. A pair of members is compared in the methods that have both. The methods disagree on it if two put it in opposite orders, each by more than any stated margin, and it's otherwise too close to tell if one is within that margin. Signs are counted likewise. A percentage is null where the mean size is within the margin. Agreement between methods doesn't show that they're right.", "quantities": [{"quantity": "the barrier from the start, in eV", "methods_and_checks": [{"for": ["Cl", "F"], "about": "Plane-wave PAW DFT, with waves that fade out about a cutoff of 510 eV and end at 561, the one k-point (¼, ¼, ¼) and 0.01 eV of Gaussian smearing. A learned potential proposed each route, and r²SCAN and HSE06 each relaxed its ends and its elastic band, unless a member's note says otherwise. The other hybrids are single points on HSE06's path, and the other functionals on r²SCAN's. Each member has its own lowest route, so the partner atoms can differ, as well as what the series changes. A route has a start and an end. Each is this route's own local minimum, with the reactants or the products side by side, and their lowest form can lie well under it. A site alone was relaxed once from the clean stack's structure, with no search for lower forms. Against 10 measured activation energies of H₂'s reaction with dangling bonds and of the H's loss, with zero-point terms, HSE06 was 0.35 eV off on average (16% of their size). That missed our marks, but beat predicting no change between like cases. The others' mean misses were: HISS 0.36 eV (17%), r²SCAN 0.39 eV (18%). At the Si and Ge of a channel, its barriers counted from H₂ in the gas were on average 0.33 eV too low (21%), and its energies to free an H atom 0.48 eV too high (18%). Some of the measured barriers count from H₂ dissolved in the oxide, which could move that first error by 0.1 eV (6%) either way. Those are all in Si, SiGe, SiC or SiO₂, and no other material's, passivant's or step's energy was checked."}, {"for": ["H"], "about": "Plane-wave PAW DFT, with waves that fade out about a cutoff of 510 eV and end at 561, the one k-point (¼, ¼, ¼) and 0.01 eV of Gaussian smearing. A learned potential proposed each route, and r²SCAN and HSE06 each relaxed its ends and its elastic band, unless a member's note says otherwise. The other hybrids are single points on HSE06's path, and the other functionals on r²SCAN's. Each member has its own lowest route, so the partner atoms can differ, as well as what the series changes. A route has a start and an end. Each is this route's own local minimum, with the reactants or the products side by side, and their lowest form can lie well under it. Against 10 measured activation energies of H₂'s reaction with dangling bonds and of the H's loss, with zero-point terms, HSE06 was 0.35 eV off on average (16% of their size). That missed our marks, but beat predicting no change between like cases. The others' mean misses were: HISS 0.36 eV (17%), r²SCAN 0.39 eV (18%). At the Si and Ge of a channel, its barriers counted from H₂ in the gas were on average 0.33 eV too low (21%), and its energies to free an H atom 0.48 eV too high (18%). Some of the measured barriers count from H₂ dissolved in the oxide, which could move that first error by 0.1 eV (6%) either way. Those are all in Si, SiGe, SiC or SiO₂, and no other material's, passivant's or step's energy was checked."}], "members": [{"member": "Cl", "note": "In HSE06 and r²SCAN the program warned that an end may lie above its minimum, which would make the barrier from it too low. In HSE06 the path dips at least 0.15 eV under its end on that side of the top, so the barrier from that dip is higher. In r²SCAN the path from the start has to climb at least 1.19 eV out of a well past the top, which is more than its barrier. So no rate is given that way. In r²SCAN the path passes a well of at least 1.19 eV, so it is more than one step, and only one of its tops was climbed. In r²SCAN the path dips at least 1.00 eV under its end on that side of the top, so the barrier from that dip is higher.", "HSE06": 0.93, "HISS": 1.01, "r²SCAN": 0.9, "r²SCAN+rVV10": 0.92, "RPBE": 0.88}, {"member": "F", "note": "In HSE06 and r²SCAN the program warned that an end may lie above its minimum, which would make the barrier from it too low. In HSE06 the path passes a well of at least 0.63 eV, so it is more than one step, and only one of its tops was climbed. In HSE06 the path dips at least 0.43 eV under its start on that side of the top, so the barrier from that dip is higher. In HSE06 the path dips at least 0.63 eV under its end on that side of the top, so the barrier from that dip is higher. In r²SCAN the path passes a well of at least 0.65 eV, so it is more than one step, and only one of its tops was climbed. In r²SCAN the path dips at least 0.33 eV under its start on that side of the top, so the barrier from that dip is higher. In r²SCAN the path dips at least 0.65 eV under its end on that side of the top, so the barrier from that dip is higher.", "HSE06": 0.73, "HISS": 0.78, "r²SCAN": 0.81, "r²SCAN+rVV10": 0.84, "RPBE": 0.79}, {"member": "H", "note": "In HSE06 and r²SCAN the program warned that an end may lie above its minimum, which would make the barrier from it too low. In HSE06 the path passes a well of at least 0.38 eV, so it is more than one step, and only one of its tops was climbed. In HSE06 the path dips at least 0.38 eV under its end on that side of the top, so the barrier from that dip is higher. In r²SCAN the path passes a well of at least 0.52 eV, so it is more than one step, and only one of its tops was climbed. In r²SCAN the path dips at least 0.39 eV under its end on that side of the top, so the barrier from that dip is higher.", "HSE06": 0.74, "HISS": 0.85, "r²SCAN": 0.75, "r²SCAN+rVV10": 0.74, "RPBE": 0.57}], "agreement": {"margin": 0.05, "all methods": {"on_each_member's_sign": {"agree": 3, "disagree": 0}, "on_each_pair's_order": {"agree": 2, "disagree": 1}}, "HISS against HSE06": {"on_each_member's_sign": {"agree": 3, "disagree": 0}, "on_each_pair's_order": {"agree": 2, "disagree": 0, "too_close_to_tell": 1}, "mean_difference": 0.08, "mean_absolute_difference_as_percent_of_the_mean_size": 10.0, "mean_absolute_difference_in_changes_between_members_as_percent_of_their_mean_size": 30.0}, "r²SCAN against HSE06": {"on_each_member's_sign": {"agree": 3, "disagree": 0}, "on_each_pair's_order": {"agree": 2, "disagree": 0, "too_close_to_tell": 1}, "mean_difference": 0.02, "mean_absolute_difference_as_percent_of_the_mean_size": 5.0, "mean_absolute_difference_in_changes_between_members_as_percent_of_their_mean_size": 55.0}, "r²SCAN+rVV10 against HSE06": {"on_each_member's_sign": {"agree": 3, "disagree": 0}, "on_each_pair's_order": {"agree": 2, "disagree": 0, "too_close_to_tell": 1}, "mean_difference": 0.0333, "mean_absolute_difference_as_percent_of_the_mean_size": 5.0, "mean_absolute_difference_in_changes_between_members_as_percent_of_their_mean_size": 60.0}, "RPBE against HSE06": {"on_each_member's_sign": {"agree": 3, "disagree": 0}, "on_each_pair's_order": {"agree": 2, "disagree": 0, "too_close_to_tell": 1}, "mean_difference": -0.0533, "mean_absolute_difference_as_percent_of_the_mean_size": 11.7, "mean_absolute_difference_in_changes_between_members_as_percent_of_their_mean_size": 115.0}}}, {"quantity": "the reverse barrier, in eV", "methods_and_checks": [{"for": ["Cl", "F"], "about": "Plane-wave PAW DFT, with waves that fade out about a cutoff of 510 eV and end at 561, the one k-point (¼, ¼, ¼) and 0.01 eV of Gaussian smearing. A learned potential proposed each route, and r²SCAN and HSE06 each relaxed its ends and its elastic band, unless a member's note says otherwise. The other hybrids are single points on HSE06's path, and the other functionals on r²SCAN's. Each member has its own lowest route, so the partner atoms can differ, as well as what the series changes. A route has a start and an end. Each is this route's own local minimum, with the reactants or the products side by side, and their lowest form can lie well under it. A site alone was relaxed once from the clean stack's structure, with no search for lower forms. Against 10 measured activation energies of H₂'s reaction with dangling bonds and of the H's loss, with zero-point terms, HSE06 was 0.35 eV off on average (16% of their size). That missed our marks, but beat predicting no change between like cases. The others' mean misses were: HISS 0.36 eV (17%), r²SCAN 0.39 eV (18%). At the Si and Ge of a channel, its barriers counted from H₂ in the gas were on average 0.33 eV too low (21%), and its energies to free an H atom 0.48 eV too high (18%). Some of the measured barriers count from H₂ dissolved in the oxide, which could move that first error by 0.1 eV (6%) either way. Those are all in Si, SiGe, SiC or SiO₂, and no other material's, passivant's or step's energy was checked."}, {"for": ["H"], "about": "Plane-wave PAW DFT, with waves that fade out about a cutoff of 510 eV and end at 561, the one k-point (¼, ¼, ¼) and 0.01 eV of Gaussian smearing. A learned potential proposed each route, and r²SCAN and HSE06 each relaxed its ends and its elastic band, unless a member's note says otherwise. The other hybrids are single points on HSE06's path, and the other functionals on r²SCAN's. Each member has its own lowest route, so the partner atoms can differ, as well as what the series changes. A route has a start and an end. Each is this route's own local minimum, with the reactants or the products side by side, and their lowest form can lie well under it. Against 10 measured activation energies of H₂'s reaction with dangling bonds and of the H's loss, with zero-point terms, HSE06 was 0.35 eV off on average (16% of their size). That missed our marks, but beat predicting no change between like cases. The others' mean misses were: HISS 0.36 eV (17%), r²SCAN 0.39 eV (18%). At the Si and Ge of a channel, its barriers counted from H₂ in the gas were on average 0.33 eV too low (21%), and its energies to free an H atom 0.48 eV too high (18%). Some of the measured barriers count from H₂ dissolved in the oxide, which could move that first error by 0.1 eV (6%) either way. Those are all in Si, SiGe, SiC or SiO₂, and no other material's, passivant's or step's energy was checked."}], "members": [{"member": "Cl", "note": "In HSE06 and r²SCAN the program warned that an end may lie above its minimum, which would make the barrier from it too low. In HSE06 the path dips at least 0.15 eV under its end on that side of the top, so the barrier from that dip is higher. In r²SCAN the path from the start has to climb at least 1.19 eV out of a well past the top, which is more than its barrier. So no rate is given that way. In r²SCAN the path passes a well of at least 1.19 eV, so it is more than one step, and only one of its tops was climbed. In r²SCAN the path dips at least 1.00 eV under its end on that side of the top, so the barrier from that dip is higher.", "HSE06": 1.21, "HISS": 1.3, "r²SCAN": 1.3, "r²SCAN+rVV10": 1.33, "RPBE": 1.17}, {"member": "F", "note": "In HSE06 and r²SCAN the program warned that an end may lie above its minimum, which would make the barrier from it too low. In HSE06 the path passes a well of at least 0.63 eV, so it is more than one step, and only one of its tops was climbed. In HSE06 the path dips at least 0.43 eV under its start on that side of the top, so the barrier from that dip is higher. In HSE06 the path dips at least 0.63 eV under its end on that side of the top, so the barrier from that dip is higher. In r²SCAN the path passes a well of at least 0.65 eV, so it is more than one step, and only one of its tops was climbed. In r²SCAN the path dips at least 0.33 eV under its start on that side of the top, so the barrier from that dip is higher. In r²SCAN the path dips at least 0.65 eV under its end on that side of the top, so the barrier from that dip is higher.", "HSE06": 0.47, "HISS": 0.48, "r²SCAN": 0.51, "r²SCAN+rVV10": 0.54, "RPBE": 0.55}, {"member": "H", "note": "In HSE06 and r²SCAN the program warned that an end may lie above its minimum, which would make the barrier from it too low. In HSE06 the path passes a well of at least 0.38 eV, so it is more than one step, and only one of its tops was climbed. In HSE06 the path dips at least 0.38 eV under its end on that side of the top, so the barrier from that dip is higher. In r²SCAN the path passes a well of at least 0.52 eV, so it is more than one step, and only one of its tops was climbed. In r²SCAN the path dips at least 0.39 eV under its end on that side of the top, so the barrier from that dip is higher.", "HSE06": 1.48, "HISS": 1.62, "r²SCAN": 1.52, "r²SCAN+rVV10": 1.51, "RPBE": 1.36}], "agreement": {"margin": 0.05, "all methods": {"on_each_member's_sign": {"agree": 3, "disagree": 0}, "on_each_pair's_order": {"agree": 3, "disagree": 0}}, "HISS against HSE06": {"on_each_member's_sign": {"agree": 3, "disagree": 0}, "on_each_pair's_order": {"agree": 3, "disagree": 0}, "mean_difference": 0.08, "mean_absolute_difference_as_percent_of_the_mean_size": 7.6, "mean_absolute_difference_in_changes_between_members_as_percent_of_their_mean_size": 12.9}, "r²SCAN against HSE06": {"on_each_member's_sign": {"agree": 3, "disagree": 0}, "on_each_pair's_order": {"agree": 3, "disagree": 0}, "mean_difference": 0.0567, "mean_absolute_difference_as_percent_of_the_mean_size": 5.4, "mean_absolute_difference_in_changes_between_members_as_percent_of_their_mean_size": 5.0}, "r²SCAN+rVV10 against HSE06": {"on_each_member's_sign": {"agree": 3, "disagree": 0}, "on_each_pair's_order": {"agree": 3, "disagree": 0}, "mean_difference": 0.0733, "mean_absolute_difference_as_percent_of_the_mean_size": 7.0, "mean_absolute_difference_in_changes_between_members_as_percent_of_their_mean_size": 8.9}, "RPBE against HSE06": {"on_each_member's_sign": {"agree": 3, "disagree": 0}, "on_each_pair's_order": {"agree": 3, "disagree": 0}, "mean_difference": -0.0267, "mean_absolute_difference_as_percent_of_the_mean_size": 7.6, "mean_absolute_difference_in_changes_between_members_as_percent_of_their_mean_size": 19.8}}}, {"quantity": "the reaction energy, in eV", "methods_and_checks": [{"for": ["Cl", "F"], "about": "Plane-wave PAW DFT, with waves that fade out about a cutoff of 510 eV and end at 561, the one k-point (¼, ¼, ¼) and 0.01 eV of Gaussian smearing. A learned potential proposed each route, and r²SCAN and HSE06 each relaxed its ends and its elastic band, unless a member's note says otherwise. The other hybrids are single points on HSE06's path, and the other functionals on r²SCAN's. Each member has its own lowest route, so the partner atoms can differ, as well as what the series changes. A route has a start and an end. Each is this route's own local minimum, with the reactants or the products side by side, and their lowest form can lie well under it. A site alone was relaxed once from the clean stack's structure, with no search for lower forms. Against 10 measured activation energies of H₂'s reaction with dangling bonds and of the H's loss, with zero-point terms, HSE06 was 0.35 eV off on average (16% of their size). That missed our marks, but beat predicting no change between like cases. The others' mean misses were: HISS 0.36 eV (17%), r²SCAN 0.39 eV (18%). At the Si and Ge of a channel, its barriers counted from H₂ in the gas were on average 0.33 eV too low (21%), and its energies to free an H atom 0.48 eV too high (18%). Some of the measured barriers count from H₂ dissolved in the oxide, which could move that first error by 0.1 eV (6%) either way. Those are all in Si, SiGe, SiC or SiO₂, and no other material's, passivant's or step's energy was checked."}, {"for": ["H"], "about": "Plane-wave PAW DFT, with waves that fade out about a cutoff of 510 eV and end at 561, the one k-point (¼, ¼, ¼) and 0.01 eV of Gaussian smearing. A learned potential proposed each route, and r²SCAN and HSE06 each relaxed its ends and its elastic band, unless a member's note says otherwise. The other hybrids are single points on HSE06's path, and the other functionals on r²SCAN's. Each member has its own lowest route, so the partner atoms can differ, as well as what the series changes. A route has a start and an end. Each is this route's own local minimum, with the reactants or the products side by side, and their lowest form can lie well under it. Against 10 measured activation energies of H₂'s reaction with dangling bonds and of the H's loss, with zero-point terms, HSE06 was 0.35 eV off on average (16% of their size). That missed our marks, but beat predicting no change between like cases. The others' mean misses were: HISS 0.36 eV (17%), r²SCAN 0.39 eV (18%). At the Si and Ge of a channel, its barriers counted from H₂ in the gas were on average 0.33 eV too low (21%), and its energies to free an H atom 0.48 eV too high (18%). Some of the measured barriers count from H₂ dissolved in the oxide, which could move that first error by 0.1 eV (6%) either way. Those are all in Si, SiGe, SiC or SiO₂, and no other material's, passivant's or step's energy was checked."}], "members": [{"member": "Cl", "note": "In HSE06 and r²SCAN the program warned that an end may lie above its minimum, which would make the barrier from it too low. In HSE06 the path dips at least 0.15 eV under its end on that side of the top, so the barrier from that dip is higher. In r²SCAN the path from the start has to climb at least 1.19 eV out of a well past the top, which is more than its barrier. So no rate is given that way. In r²SCAN the path passes a well of at least 1.19 eV, so it is more than one step, and only one of its tops was climbed. In r²SCAN the path dips at least 1.00 eV under its end on that side of the top, so the barrier from that dip is higher.", "HSE06": -0.28, "HISS": -0.29, "r²SCAN": -0.4, "r²SCAN+rVV10": -0.41, "RPBE": -0.29}, {"member": "F", "note": "In HSE06 and r²SCAN the program warned that an end may lie above its minimum, which would make the barrier from it too low. In HSE06 the path passes a well of at least 0.63 eV, so it is more than one step, and only one of its tops was climbed. In HSE06 the path dips at least 0.43 eV under its start on that side of the top, so the barrier from that dip is higher. In HSE06 the path dips at least 0.63 eV under its end on that side of the top, so the barrier from that dip is higher. In r²SCAN the path passes a well of at least 0.65 eV, so it is more than one step, and only one of its tops was climbed. In r²SCAN the path dips at least 0.33 eV under its start on that side of the top, so the barrier from that dip is higher. In r²SCAN the path dips at least 0.65 eV under its end on that side of the top, so the barrier from that dip is higher.", "HSE06": 0.26, "HISS": 0.3, "r²SCAN": 0.3, "r²SCAN+rVV10": 0.3, "RPBE": 0.24}, {"member": "H", "note": "In HSE06 and r²SCAN the program warned that an end may lie above its minimum, which would make the barrier from it too low. In HSE06 the path passes a well of at least 0.38 eV, so it is more than one step, and only one of its tops was climbed. In HSE06 the path dips at least 0.38 eV under its end on that side of the top, so the barrier from that dip is higher. In r²SCAN the path passes a well of at least 0.52 eV, so it is more than one step, and only one of its tops was climbed. In r²SCAN the path dips at least 0.39 eV under its end on that side of the top, so the barrier from that dip is higher.", "HSE06": -0.74, "HISS": -0.77, "r²SCAN": -0.78, "r²SCAN+rVV10": -0.77, "RPBE": -0.79}], "agreement": {"margin": 0.05, "all methods": {"on_each_member's_sign": {"agree": 3, "disagree": 0}, "on_each_pair's_order": {"agree": 3, "disagree": 0}}, "HISS against HSE06": {"on_each_member's_sign": {"agree": 3, "disagree": 0}, "on_each_pair's_order": {"agree": 3, "disagree": 0}, "mean_difference": 0.0, "mean_absolute_difference_as_percent_of_the_mean_size": 6.2, "mean_absolute_difference_in_changes_between_members_as_percent_of_their_mean_size": 7.0}, "r²SCAN against HSE06": {"on_each_member's_sign": {"agree": 3, "disagree": 0}, "on_each_pair's_order": {"agree": 3, "disagree": 0}, "mean_difference": -0.04, "mean_absolute_difference_as_percent_of_the_mean_size": 15.6, "mean_absolute_difference_in_changes_between_members_as_percent_of_their_mean_size": 16.0}, "r²SCAN+rVV10 against HSE06": {"on_each_member's_sign": {"agree": 3, "disagree": 0}, "on_each_pair's_order": {"agree": 3, "disagree": 0}, "mean_difference": -0.04, "mean_absolute_difference_as_percent_of_the_mean_size": 15.6, "mean_absolute_difference_in_changes_between_members_as_percent_of_their_mean_size": 17.0}, "RPBE against HSE06": {"on_each_member's_sign": {"agree": 3, "disagree": 0}, "on_each_pair's_order": {"agree": 3, "disagree": 0}, "mean_difference": -0.0267, "mean_absolute_difference_as_percent_of_the_mean_size": 6.2, "mean_absolute_difference_in_changes_between_members_as_percent_of_their_mean_size": 4.0}}}, {"quantity": "the top's height over the separated reactants, with the site neutral, any molecule in the gas and any carrier at the band edge of Si, in eV", "methods_and_checks": [{"for": ["Cl", "F"], "about": "Plane-wave PAW DFT, with waves that fade out about a cutoff of 510 eV and end at 561, the one k-point (¼, ¼, ¼) and 0.01 eV of Gaussian smearing. A learned potential proposed each route, and r²SCAN and HSE06 each relaxed its ends and its elastic band, unless a member's note says otherwise. The other hybrids are single points on HSE06's path, and the other functionals on r²SCAN's. Each member has its own lowest route, so the partner atoms can differ, as well as what the series changes. A route has a start and an end. Each is this route's own local minimum, with the reactants or the products side by side, and their lowest form can lie well under it. A site alone was relaxed once from the clean stack's structure, with no search for lower forms. Against 10 measured activation energies of H₂'s reaction with dangling bonds and of the H's loss, with zero-point terms, HSE06 was 0.35 eV off on average (16% of their size). That missed our marks, but beat predicting no change between like cases. The others' mean misses were: HISS 0.36 eV (17%), r²SCAN 0.39 eV (18%). At the Si and Ge of a channel, its barriers counted from H₂ in the gas were on average 0.33 eV too low (21%), and its energies to free an H atom 0.48 eV too high (18%). Some of the measured barriers count from H₂ dissolved in the oxide, which could move that first error by 0.1 eV (6%) either way. Those are all in Si, SiGe, SiC or SiO₂, and no other material's, passivant's or step's energy was checked."}, {"for": ["H"], "about": "Plane-wave PAW DFT, with waves that fade out about a cutoff of 510 eV and end at 561, the one k-point (¼, ¼, ¼) and 0.01 eV of Gaussian smearing. A learned potential proposed each route, and r²SCAN and HSE06 each relaxed its ends and its elastic band, unless a member's note says otherwise. The other hybrids are single points on HSE06's path, and the other functionals on r²SCAN's. Each member has its own lowest route, so the partner atoms can differ, as well as what the series changes. A route has a start and an end. Each is this route's own local minimum, with the reactants or the products side by side, and their lowest form can lie well under it. Against 10 measured activation energies of H₂'s reaction with dangling bonds and of the H's loss, with zero-point terms, HSE06 was 0.35 eV off on average (16% of their size). That missed our marks, but beat predicting no change between like cases. The others' mean misses were: HISS 0.36 eV (17%), r²SCAN 0.39 eV (18%). At the Si and Ge of a channel, its barriers counted from H₂ in the gas were on average 0.33 eV too low (21%), and its energies to free an H atom 0.48 eV too high (18%). Some of the measured barriers count from H₂ dissolved in the oxide, which could move that first error by 0.1 eV (6%) either way. Those are all in Si, SiGe, SiC or SiO₂, and no other material's, passivant's or step's energy was checked."}], "members": [{"member": "Cl", "note": "In HSE06 and r²SCAN the program warned that an end may lie above its minimum, which would make the barrier from it too low. In HSE06 the path dips at least 0.15 eV under its end on that side of the top, so the barrier from that dip is higher. In r²SCAN the path from the start has to climb at least 1.19 eV out of a well past the top, which is more than its barrier. So no rate is given that way. In r²SCAN the path passes a well of at least 1.19 eV, so it is more than one step, and only one of its tops was climbed. In r²SCAN the path dips at least 1.00 eV under its end on that side of the top, so the barrier from that dip is higher.", "HSE06": 1.53, "HISS": 1.54, "r²SCAN": 1.27, "r²SCAN+rVV10": 1.04, "RPBE": 2.02}, {"member": "F", "note": "In HSE06 and r²SCAN the program warned that an end may lie above its minimum, which would make the barrier from it too low. In HSE06 the path passes a well of at least 0.63 eV, so it is more than one step, and only one of its tops was climbed. In HSE06 the path dips at least 0.43 eV under its start on that side of the top, so the barrier from that dip is higher. In HSE06 the path dips at least 0.63 eV under its end on that side of the top, so the barrier from that dip is higher. In r²SCAN the path passes a well of at least 0.65 eV, so it is more than one step, and only one of its tops was climbed. In r²SCAN the path dips at least 0.33 eV under its start on that side of the top, so the barrier from that dip is higher. In r²SCAN the path dips at least 0.65 eV under its end on that side of the top, so the barrier from that dip is higher.", "HSE06": 0.24, "HISS": 0.18, "r²SCAN": 0.04, "r²SCAN+rVV10": -0.19, "RPBE": 0.88}, {"member": "H", "note": "In HSE06 and r²SCAN the program warned that an end may lie above its minimum, which would make the barrier from it too low. In HSE06 the path passes a well of at least 0.38 eV, so it is more than one step, and only one of its tops was climbed. In HSE06 the path dips at least 0.38 eV under its end on that side of the top, so the barrier from that dip is higher. In r²SCAN the path passes a well of at least 0.52 eV, so it is more than one step, and only one of its tops was climbed. In r²SCAN the path dips at least 0.39 eV under its end on that side of the top, so the barrier from that dip is higher.", "HSE06": 0.28, "HISS": 0.28, "r²SCAN": 0.02, "r²SCAN+rVV10": -0.24, "RPBE": 0.65}], "agreement": {"margin": 0.05, "all methods": {"on_each_member's_sign": {"agree": 1, "disagree": 2}, "on_each_pair's_order": {"agree": 2, "disagree": 1}}, "HISS against HSE06": {"on_each_member's_sign": {"agree": 3, "disagree": 0}, "on_each_pair's_order": {"agree": 2, "disagree": 0, "too_close_to_tell": 1}, "mean_difference": -0.0167, "mean_absolute_difference_as_percent_of_the_mean_size": 3.4, "mean_absolute_difference_in_changes_between_members_as_percent_of_their_mean_size": 5.4}, "r²SCAN against HSE06": {"on_each_member's_sign": {"agree": 1, "disagree": 0, "too_close_to_tell": 2}, "on_each_pair's_order": {"agree": 2, "disagree": 0, "too_close_to_tell": 1}, "mean_difference": -0.24, "mean_absolute_difference_as_percent_of_the_mean_size": 35.1, "mean_absolute_difference_in_changes_between_members_as_percent_of_their_mean_size": 4.7}, "r²SCAN+rVV10 against HSE06": {"on_each_member's_sign": {"agree": 1, "disagree": 2}, "on_each_pair's_order": {"agree": 2, "disagree": 0, "too_close_to_tell": 1}, "mean_difference": -0.48, "mean_absolute_difference_as_percent_of_the_mean_size": 70.2, "mean_absolute_difference_in_changes_between_members_as_percent_of_their_mean_size": 7.0}, "RPBE against HSE06": {"on_each_member's_sign": {"agree": 3, "disagree": 0}, "on_each_pair's_order": {"agree": 2, "disagree": 0, "too_close_to_tell": 1}, "mean_difference": 0.5, "mean_absolute_difference_as_percent_of_the_mean_size": 73.2, "mean_absolute_difference_in_changes_between_members_as_percent_of_their_mean_size": 20.9}}}]}